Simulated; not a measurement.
{"fragment": "SiH2I", "formula": "SiH2I", "covered_by": "(Cp)*, 6 in the cell, or 3.6 a nm²", "abbreviations": {"Cp": "cyclopentadienyl, C5H5"}, "face": "tetragonal MoSi₂(112)", "about": "Part of a network of reactions for the thermal atomic layer deposition of MoSi2 on itself. The slab was cut from the crystal at rev-vdW-DF2's lattice (a = 3.215, c = 7.867 Å), and is 8.3 Å thick, with its lowest 57% of atoms held and Si outermost. In rev-vdW-DF2 it had the lowest surface energy of 19 endings of 9 low-index faces that aren't polar, each in its smallest cell, at chemical potentials midway between those of the film's equilibria with its two neighbouring solids. In rev-vdW-DF2's tests of this slab with Cl, CO and an adatom, a finer k-mesh than the energies' moved an energy of adsorption by up to 0.02 eV (1.8%), a wider cell (where the site was the same) by 0.03 eV (2.3%), and more held layers by 0.09 eV (7.4%), where the percentages are of those energies' mean size. Its outer atoms shift off their symmetric places, in patterns that lie within 0.02 eV a cell of one another. The film is taken to be this form of the crystal, though it may grow in another, or be amorphous.", "method": "Plane-wave PAW DFT in our DFT code. rev-vdW-DF2 made the structures and vibrations, from starts that learned potentials proposed, and r²SCAN+rVV10, optB88-vdW and RPBE are single points on those structures. optB88-vdW is close kin to rev-vdW-DF2, so their agreement shows little. RPBE has no dispersion, so it binds large fragments too weakly, to the slab and to each other. A star marks what is adsorbed. Energies are electronic, with no zero-point energy unless they say so. PET-MAD ran with D3 dispersion. The slab is Mo32Si80, with its lowest 64 atoms held, in a cell of 1.65 nm² by 27.5 Å, with a dipole correction. Its k-mesh is 2×2 shifted for structures and 2×2 shifted for energies, which are extrapolated from a Gaussian smearing of 0.2 eV. Each energy had a search for lower electronic states. rev-vdW-DF2's also tested for a magnet, and the other methods have spin only where it found one. In a bond or a structure the slab's atoms are marked (s) and the layer's (l), and z is from the slab's highest atom under the layer alone. Atoms count as bonded within 1.22 times the sum of their covalent radii plus 0.1 Å, and hollows of different stacking aren't told apart. Wavenumbers are with the slab held still, so by the reduced mass the stretch of a bond to one of its atoms is too low, by up to about half where that atom is much the lighter. The layer is held still too, so the stretch of a heavy atom's bond to one of its light atoms can be several times too low. The layer's copies are spectators, and whatever the equation names is added to them. Every structure has that same count, which stay whole on the slab but are arranged anew, and its energy is taken against the layer alone, as its own search arranged it, which needn't be the lowest way. What is added can squeeze the spectators into the rest of a small cell, which can cost more than on a wide face at this coverage. Only a metal atom that is added, bare or in a complex, may bond to spectators, and not if one of its ligands is their like. Any other bond to one counts as another species, and so as another step. Whether such a layer would form, or last at a process's temperature, isn't tested here.", "the_layer_alone_in_rev-vdW-DF2": {"copies_by_their_bonds": {"C to 1 Si": 6}}, "known_errors": ["Against 9 binding energies of H, O and small molecules on Ru, Rh and Ir, derived from measurements, the mean absolute error was 0.33 eV (29% of the mean size) in rev-vdW-DF2, 0.49 (43%) in r²SCAN+rVV10, 0.33 (29%) in optB88-vdW and 0.29 (25%) in RPBE. In rev-vdW-DF2, all of them were too strong. RPBE's error is mostly that of NH₃ and two alkanes, which it binds too weakly or not at all. In rev-vdW-DF2, 7 differences between them of over 0.2 eV (0.61 on average) were 25% off, and 100% had the right sign. So rev-vdW-DF2 missed our pass mark (0.2 eV and 25%, with differences under 50% off and 85% right in sign). Trends between faces are barely tested. No measured case had a halogen, a precursor or a large ligand, or was on Mo or a compound.", "That check is of clean faces. Among spectators only two values were checked, water's binding among O on Ru and CO's barrier to burning among O on Rh (with 0.44 of a layer, against the measured 0.5), and the mean absolute error was 0.18 eV (20% of the mean size) in rev-vdW-DF2, 0.33 (37%) in r²SCAN+rVV10, 0.18 (21%) in optB88-vdW and 0.27 (30%) in RPBE. These are too few for a pass.", "A lower arrangement may exist. A fragment that is no step's reactant has seldom had such a start.", "Of 161 random states and tops on covered faces, a search twice as long from another seed found one lower by over 0.1 eV for 29 (18%), by 1.12 eV at most, and only a higher one for 25. It found one for 1 of the 2 that had none.", "In 14 random cases with no spin in the narrower cells, VASP's r²SCAN+rVV10 gave the saddles' heights over their two ends within 0.008 eV of this program's on average (1.0% of their mean size), and 0.04 eV at worst."], "search": "The learned potential PET-MAD relaxed 72 starts, and then 64 changes to the lowest. Some were set aside, as it bonded to a spectator (21 starts); it broke up (4 starts); a spectator rose out of contact with the slab (2 starts); two spectators came within bonding distance (2 starts). Another learned potential relaxed the lowest again. DFT relaxed 4 of the proposed structures.", "reaction": "SiH4(g) + HI(g) → SiH2I* + 1.5 H2(g)", "its_energy_eV": {"covered": {"rev-vdW-DF2": -0.7, "r²SCAN+rVV10": -0.76, "optB88-vdW": -0.84, "RPBE": 0.42, "range": "1.26 eV, 185% of their mean size (0.14 eV without RPBE)", "signs": "differ, but only by RPBE's"}, "clean": {"rev-vdW-DF2": -1.71, "r²SCAN+rVV10": -1.82, "optB88-vdW": -1.77, "RPBE": -1.13}}, "rise_from_the_clean_face_eV": {"rev-vdW-DF2": 1.02, "r²SCAN+rVV10": 1.06, "optB88-vdW": 0.94, "RPBE": 1.55, "range": "0.61 eV, 53% of their mean size (0.12 eV without RPBE)", "signs": "agree"}, "in_rev-vdW-DF2": {"bonded": "Si to 1 Si", "bonded_on_the_clean_face": "Si to 1 Si", "bonds_to_the_slab_Å": {"Si1–Si(s)": [2.38]}, "own_bonds_Å": {"Si1–H2": 1.49, "Si1–H3": 1.5, "Si1–I4": 2.51}, "bader_charge_e": -0.09, "bader_charges_e": {"Si1": 1.65, "H2": -0.63, "H3": -0.63, "I4": -0.48}, "work_function_eV": {"the_layer_alone": 4.54, "with_it": 4.61}, "wavenumbers_cm-1": "43 58 73 137 258 338 455 636 695 886 2127 2194", "to_the_nearest_spectators_Å": ["I4–H(l) 2.92", "I4–H(l) 3.08", "Si1–H(l) 3.27"], "structure_Å": "Si1 0.00 0.00 2.24; H2 -0.67 1.32 2.32; H3 -0.46 -0.84 3.39; I4 2.35 0.61 2.87; Si(s) -0.29 -0.79 0.02; H(l) 4.56 -1.00 1.87; H(l) 2.41 3.67 3.11; H(l) -2.71 -1.82 2.34"}, "notes": ["Some of the clean face's values are from a cell of another width."], "run_times": ["a search for a fragment's layers with the learned potential PET-MAD (212 atoms): 7,600 s on 16 vCPUs (AMD EPYC).", "anneals by molecular dynamics, and relaxations with a learned potential, and not DFT (172 atoms): 122 s on one shared H100.", "relaxations with a learned potential, and not DFT, 2 runs (172 to 176 atoms): 3 s each on one shared H100.", "rev-vdW-DF2 relaxation of a slab in our DFT code, 9 runs (172 to 176 atoms): 369 to 710 s each on 16 vCPUs (AMD EPYC, Intel Xeon).", "rev-vdW-DF2 single point on a slab in our DFT code, with a search for lower electronic states, 3 runs (172 to 176 atoms): 104 to 403 s each on 16 vCPUs (AMD EPYC, Intel Xeon).", "a search for a fragment's poses with the learned potential PET-MAD (116 atoms): 215 s on 16 vCPUs (Intel Xeon).", "a search for a fragment's poses among spectators with the learned potential PET-MAD (176 atoms): 1,410 s on 16 vCPUs (AMD EPYC).", "r²SCAN+rVV10 single point on a slab in our DFT code, with a search for lower electronic states, 2 runs (172 to 176 atoms): 124 to 201 s each on 16 vCPUs (AMD EPYC).", "optB88-vdW single point on a slab in our DFT code, with a search for lower electronic states, 2 runs (172 to 176 atoms): 50 to 65 s each on 16 vCPUs (AMD EPYC).", "RPBE single point on a slab in our DFT code, with a search for lower electronic states, 2 runs (172 to 176 atoms): 59 to 69 s each on 16 vCPUs (AMD EPYC, Intel Xeon).", "rev-vdW-DF2 force constants of an adsorbate by finite differences in our DFT code (176 atoms): 622 s on 16 vCPUs (Intel Xeon)."]}